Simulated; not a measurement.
{"formula": "LiSr3BiO6", "space_group": "C2/c", "property": "spin–orbit splittings at the band edges", "method": {"name": "r²SCAN with spin–orbit coupling", "program": "dft", "known_error": "In our tests on 11 semiconductors with no atom heavier than tellurium, r²SCAN's split-off energies were typically 5% under the measured ones (in Carrier and Wei, arXiv:cond-mat/0403409), while its gaps are usually too narrow, and its spin splittings have had only one test against measurement (Sakano et al., arXiv:1205.3005)."}, "notes": ["The bands, and so the gap, were made self-consistent with spin–orbit coupling, with no atom moved.", "The crystal has an inversion, which with time reversal keeps every level twofold, so no band's spins are split.", "Coordinates of k are in the reciprocal axes of the conventional cell.", "The remaining notes are on the crystal's structure and ground state.", "The gap in r²SCAN is typically 20 to 30% too narrow, by our tests."], "values": {"r²SCAN_gap_without_the_coupling_eV": 2.67, "r²SCAN_gap_with_the_coupling_eV": 2.7, "valence_top_at": "zone-boundary point k = (0, 1, 0)", "conduction_bottom_at": "Γ", "valence_spin_splitting_meV": 0, "valence_spin_splitting_coefficient_α_eV_Å": 0, "conduction_spin_splitting_meV": 0, "conduction_spin_splitting_coefficient_α_eV_Å": 0}, "structure": {"cell": {"a": 9.538, "b": 9.969, "c": 6.882, "beta": 93.45}, "sites": [["Li", "4e", 0, 0.7302, 0.25], ["Sr", "4e", 0, 0.0993, 0.25], ["Sr", "8f", 0.1768, 0.4245, 0.3969], ["Bi", "4c", 0.25, 0.25, 0], ["O", "8f", 0.0623, 0.3537, 0.0424], ["O", "8f", 0.1337, 0.0768, 0.9252], ["O", "8f", 0.2326, 0.3118, 0.7083]], "relaxed_in": "r²SCAN", "starting_structure": "a calculated one from the Materials Project"}, "ground_state": {"method": "r²SCAN", "program": "dft", "energy_above_hull_meV_per_atom": 0, "magnetic_order": "none"}, "notes_on_the_results": {"notes": ["Without the coupling, neither edge is a threefold level that lies clear of the other bands, so no split-off energy is given.", "The remaining notes are on the crystal's structure and ground state.", "The crystal's relaxation began in space group Cc with 22 atoms in the primitive cell, and ended within 0.03 Å of the higher symmetry of space group C2/c."]}, "run_times": {"this_property": ["r²SCAN+SOC single point with band energies (22 atoms, 30 k-points, with a search for the band edges over many further k-points): 47 s on 16 vCPUs (Intel Xeon)."]}}